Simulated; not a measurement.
{"formula": "Zr3TiO8", "space_group": "I-42m", "property": "point defect", "of": {"defect": "Ti on Zr's site", "site": ["Zr", "4d", 0, 0.5, 0.25]}, "method": {"name": "r²SCAN supercell at one k-point, searched from several starting structures in PBEsol, relaxed in VASP, given its energies by single points in our DFT code, corrected for its size, and set against HSE06's band edges", "program": "VASP 6.6.1 for the supercells' structures, with our DFT code for their energies, our DFT code for the band edges and the permittivity, and pydefect 0.10.1 for the correction", "known_error": "This sort of defect wasn't checked systematically, but donors' levels deeper than 0.1 eV were 0.4 eV from measured ones on average, and anion vacancies' 0.6 eV; formation energies were 0.5 eV off for Schottky and Frenkel pairs, nearly all in halides, and a like calculation of neutral oxygen vacancies was 0.8 eV off. All those tests but the oxygen vacancies' had VASP's energies for the supercells, and not our DFT code's. The cells weren't relaxed again in our DFT code, which would usually change the energies only slightly. A capture's relaxation and emission peak are more sensitive to that."}, "notes": ["Where Ti has a partly filled d or f shell, its levels are less sure, since r²SCAN misplaces such a shell.", "The remaining notes are on the crystal's structure and ground state.", "In a wide-gap oxide of Ti, V, Nb, Ta, Mo or W, the gap in r²SCAN is typically 0 to 15% below the measured edge of absorption, by our tests."], "caution": "Some of these results are doubtful; see the notes after them.", "values": {"host_band_gap_eV": 5.13, "stable_charges": [3, 2, 0, -1], "further_charges_may_be_stable": true, "transition_levels": [{"charges": "+3/+2", "above_valence_band_eV": 0.9, "below_conduction_band_eV": 4.23}, {"charges": "+2/0", "above_valence_band_eV": 0.92, "below_conduction_band_eV": 4.21}, {"charges": "0/-1", "above_valence_band_eV": 4.28, "below_conduction_band_eV": 0.85}], "formation_energy_with_fermi_level_at_valence_band_top_eV": {"+3": null, "+2": null, "0": 0.17, "-1": 4.45}, "formation_energy_with_fermi_level_in_mid_gap_eV": 0.17, "growth_for_these_energies": {"favours_the_defect": "most", "chemical_potentials_from_elements_at_0_K_eV": {"Ti": -7.78, "Zr": -9.03}, "in_equilibrium_with": ["the phases into which the crystal would decompose, in its place", "solid TiO₂ from the Materials Project"]}, "unpaired_electrons": {"+3": null, "+2": null, "0": 0, "-1": 1}}, "structure": {"cell": {"a": 5.041, "c": 10.462}, "sites": [["Zr", "2a", 0, 0, 0], ["Zr", "4d", 0, 0.5, 0.25], ["Ti", "2b", 0, 0, 0.5], ["O", "8i", 0.2073, 0.2073, 0.1572], ["O", "8i", 0.2222, 0.2222, 0.4085]], "relaxed_in": "r²SCAN", "starting_structure": "a calculated one from the Materials Project"}, "ground_state": {"method": "r²SCAN", "program": "our DFT code", "energy_above_hull_meV_per_atom": 22, "magnetic_order": "none"}, "notes_on_the_results": {"notes": ["Charges from +4 to −2 were calculated, in a supercell of 60 atoms whose images lie 9.5 Å apart. There, at one mean-value k-point, away from Γ, VASP relaxed 24 defect structures with PBEsol, and then, with r²SCAN, the best at each charge that the defect held. A relaxation stops, often at its first step in the second functional, once it is predicted to gain under 4 meV more in the first or 8 meV in the second, and that gain is counted. One that runs out of steps may have up to 50 meV left. The size correction (after Kumagai and Oba) uses a static permittivity of 18 to 49 by axis. Of two sites it is on the one that is lowest at a charge of 0, by 0.92 eV in PBEsol. Its other charges were started only there, and on another site its levels may differ.", "Aligned by the mean electrostatic potential, HSE06's valence-band top lies 0.69 eV below r²SCAN's, and its conduction-band bottom 0.59 eV above r²SCAN's, whose gap is 3.85 eV with the supercell's settings. Unless it is said below, a deep level stays put while those edges move, so its depth changes by that edge's shift.", "The formation energies and levels are from single points in our DFT code with r²SCAN, at the same k-point, on the structures that VASP relaxed: the perfect cell's and the defect's at charges of +4, +3, +2, 0, −1 and −2, and also as the trapped hole distorts it. The elements' energies are our DFT code's too, as the chemical potentials are. The structures, the spins, the orbitals that decide which states count and the relaxation that follows a capture are VASP's. So are r²SCAN's own gap and band edges above, and the energy by which the perfect crystal traps a carrier, which therefore compares only roughly with the energies here.", "The level (+2/0) takes more than one electron at once (negative U), and there the charge +1 lies 0.45 eV higher with its hole self-trapped (and its self-interaction taken out).", "At a charge of 0, it has 8 O at 1.87 to 2.63 Å, where Zr had 8 O at 2.05 to 2.44 Å. At a charge of −1, with one unpaired electron and 82% of the atoms' spin on one Ti, it has 8 O at 1.98 to 2.60 Å, where Zr had 8 O at 2.05 to 2.44 Å. At a charge of +2, it has 6 O at 1.84 to 2.57 Å, where Zr had 8 O at 2.05 to 2.44 Å (of which 2 O are now 2.79 Å away), and lies 0.5 Å off the site, and one O atom has moved 1.3 Å off its site. At a charge of +3, with one unpaired electron and 77% of the atoms' spin on two O, it has 6 O at 1.85 to 2.52 Å, where Zr had 8 O at 2.05 to 2.44 Å (of which 2 O are now 2.75 to 2.90 Å away), and lies 0.6 Å off the site, and one O atom has moved 1.3 Å off its site.", "These energies put the crystal 22 meV per atom above its competing phases of other formulas, which is within the functional's error, so it is taken as level with them, which narrows the chemical potentials' range or fixes them.", "A state at a charge of +4 isn't counted, since this method can't put a further, loosely held hole on the same footing as the trapped first one.", "With the Fermi level at the valence-band top, the formation energy is −0.30 eV at a charge of +1 and 10.64 eV at −2. By these runs those charges are never stable, and in a larger cell the defect may not keep −2.", "O₂ is taken as no richer than at 1000 K and 1 bar, and all else is at 0 K. With the Fermi level near enough to the valence-band top, or less than 0.68 eV below the conduction-band bottom, its energy is below zero, so it would form until it had pushed the Fermi level back.", "By this method, but for the move of the valence-band top to HSE06's, the last hole at a charge of +3 and +2 is bound hardly more deeply, if at all, than one that traps itself in the perfect crystal, which gains 0.44 eV with its self-interaction avoided. So it may belong or pass to the host, and those charges may not be stable. By this method, the last electron at a charge of −1 is bound hardly more deeply, if at all, than one that traps itself in the perfect crystal, which gains 0.80 eV with its self-interaction avoided. So it may belong or pass to the host, and that charge may not be stable. An electron that might trap itself beside it wasn't sought. This Ti has no valence electron left to give once the defect's charge is 0, so at +2 the further holes are on the host's atoms, some of which may have formed a new bond. Only the nearest neighbours are listed, so longer bonds may be left out. In such a compound of Ti, HSE06's gap may be too wide as well as too narrow, and the levels' depths err with it. The edges' error also passes into the formation energies of charged states, and of those with a shallow or localised carrier.", "With two or more holes, this defect may have a lower structure than the search found, since the atoms around it can then bond or move in more ways than were tried. So the values that this is likeliest to change aren't given, and the others are for the structures that were found."]}, "run_times": {"this_property": ["Our DFT code, r²SCAN single point, 9 runs: from 4 s (12 atoms, 75 k-points) to 36 s (60 atoms, 1 k-point) on 4 vCPUs, summing to 2.8 min.", "Our DFT code, HSE06 single point with band energies (12 atoms, 75 k-points, bands at 6 k-points): 58 s on 16 vCPUs (AMD EPYC).", "Our DFT code, r²SCAN single point with band energies, 2 runs (12 atoms, 147 k-points): 7 s (bands at 4 k-points) and 8 s (bands at 15 k-points) on 4 vCPUs.", "Our DFT code, r²SCAN DFPT Γ-point phonons, permittivity and Born charges with their ground state (12 atoms, 75 k-points, further k-points of its own for the field's response): 16 s on 16 vCPUs (Intel Xeon).", "pydefect, finite-size charge corrections, 34 runs: 2 to 5 s each on 4 vCPUs (AMD EPYC), summing to 99 s.", "Its runs, timed or not, include those on the perfect crystal, and any on an element, but not those behind its hull of competing phases."]}}